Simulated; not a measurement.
{"formula": "Pt2CuGe", "space_group": "P4/mmm", "property": "optical response and colour of a metal", "method": {"name": "r²SCAN", "program": "dft", "known_error": "In our tests on 21 metals, its reflectance near 633 nm missed the measured one by 4 percentage points in the median, but by 19 to 28 in copper, TiN and AuAl₂, and in an earlier test by 38 in VN."}, "notes": ["The spectrum is that of independent particles, without local fields or spin–orbit coupling. The free electrons' damping isn't calculated, but taken as 0.1 eV. The transitions between bands are smeared by 0.1 eV, and their lifetimes, which would smooth peaks and dips, are left out.", "A reflectance is a flat surface's at normal incidence, and the colour is that of its mirror reflection in daylight. They and ε are means over polarisations. The film is free-standing and has that mean ε, and the sunlight is AM1.5G. The sphere is far smaller than the wavelength, and a value for a range is a mean over photon energy.", "r²SCAN puts the filled d bands of Cu too high, so any transitions from them begin too low, in a true metal by some tenths of an eV.", "The lowest plasmon is taken as the first energy at which ε₁ rises through zero with an ε₂ under 2, or under 5 if that zero is sharp. The strongest peak of energy loss can lie far higher. Over 8 eV ε₁ often grazes zero, so the plasmon can be many eV wide, and another zero could have counted. Its energy hasn't been tested against measurement."], "values": {"unscreened_plasma_energy_of_free_electrons_eV": 6.08, "least_unscreened_plasma_energy_over_polarisations_eV": 5.04, "polarisation_of_plasmon_and_onset": "along c", "lowest_plasmon_eV": 15.72, "interband_onset_eV": null, "reflectance_percent": {"450 nm": 56, "550 nm": 50, "633 nm": 51, "650 nm": 51}, "permittivity_at_633_nm": {"ε1": 4.6, "ε2": 19}, "interband_ε2": {"0.5 eV": 19, "0.75 eV": 14, "1 eV": 15, "1.25 eV": 16, "1.5 eV": 16, "2 eV": 18, "3 eV": 17, "5 eV": 8.6}, "colour_CIELAB": {"L*": 76, "a*": 2, "b*": -4, "C*": 5}, "sunlight_absorbed_by_an_opaque_piece_percent": 43, "daylight_through_a_10_nm_film_percent": 23, "width_of_hyperbolic_range_eV": 0.0, "absorption_of_a_small_sphere_in_water_um2_per_um3": {"400 to 700 nm": 12, "700 to 1350 nm": 6.3}, "mean_interband_ε2_from_800_to_2500_nm": 16}, "structure": {"cell": {"a": 3.938, "c": 3.666}, "sites": [["Pt", "2e", 0, 0.5, 0.5], ["Cu", "1a", 0, 0, 0], ["Ge", "1c", 0.5, 0.5, 0]], "relaxed_in": "r²SCAN", "starting_structure": "a calculated one from the Alexandria database"}, "ground_state": {"method": "r²SCAN", "program": "dft", "energy_above_hull_meV_per_atom": 98, "magnetic_order": "none"}, "notes_on_the_results": {"notes": ["The free electrons' plasma energy is 6.08 eV (5.0 across c and 7.7 along c). The plasmon is given for light polarised along c, where the crystal conducts best. That polarisation's ε₁ first rises through zero at 2.36 eV, but with an ε₂ of 16 that is too damped to count as a plasmon. The lowest zero that is sharp, or has little loss, is the plasmon at 15.72 eV.", "Up to 8 eV, the mean ε₂ of the transitions between bands has a local peak of 23 at 2.6 eV. For light polarised along c, the ε₂ of the transitions between bands is already over 1 at 0.3 eV, the lowest energy that is looked at, so no onset is given. A clear window, in which it stays under 1 just above the plasmon, is looked for only where the plasmon lies under 5 eV.", "At 633 nm, by axis, ε is 9.2 + 19i across c and −4.6 + 19i along c. Depending on the polarisation, it reflects 48% across c and 58% along c, a contrast of 10 points.", "The absorption of a small sphere of it in water has no strong, clear peak between 0.5 and 5 eV, but rises to 56 μm² per μm³ by 5 eV. The sphere's plasmon needs ε₁ near −3.5 and a small ε₂.", "From 1.18 eV to 2.35 eV, ε₁ is negative for one polarisation and positive for another, and that is the widest of several such stretches. But to count as hyperbolic it has to be larger in size than ε₂ in both, and no such range is 0.05 eV wide. Within that stretch it comes nearest at 1.53 eV, where ε is 5.3 + 16i across c and −5.6 + 18i along c.", "The remaining notes are on the crystal's structure and ground state.", "The crystal lies 98 meV per atom above another structure of this formula, one built by analogy with a form of Pt₂CuB, in space group Cmcm."]}, "run_times": {"this_property": ["r²SCAN single point with independent-particle optics (4 atoms, 1,008 k-points, 252-point k-mesh for the optics, 65 bands, k·p interpolation between the k-points): 92 s on 4 vCPUs (Intel Xeon)."]}}